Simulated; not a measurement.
{"formula": "Ca5Si2P", "space_group": "I4/mcm", "property": "magnetic moments under pressure", "method": {"name": "r²SCAN, from cells of slightly less and more volume with the shape and atoms relaxed, at 0 K", "program": "dft", "known_error": "In our tests of r²SCAN on three strongly magnetic metals, the net moment's fall with pressure was within 12% of the measured one in two of them, but three times too small in YFe₂, and in 29 crystals whose d ln m/d ln V was 1 or more, another meta-GGA found no magnetic order in half, and typically differed by a factor of two in the rest."}, "caution": "The crystal's structure or ground state is in some doubt; see the notes after the results.", "values": {"log_moment_slope_with_log_volume": -0.17, "hydrostatic_bulk_modulus_GPa": 44.9}, "structure": {"cell": {"a": 7.583, "c": 14.312}, "sites": [["Ca", "4c", 0, 0, 0], ["Ca", "16l", 0.1741, 0.6741, 0.1447], ["Si", "8h", 0.3859, 0.8859, 0], ["P", "4a", 0, 0, 0.25]], "relaxed_in": "r²SCAN", "starting_structure": "a calculated one from the Alexandria database"}, "ground_state": {"method": "r²SCAN", "program": "dft", "energy_above_hull_meV_per_atom": 33, "magnetic_order": "ferromagnetic", "kind_of_order_is_decided_in_this_method": false}, "notes_on_the_results": {"notes": ["With 2% less and more volume (steps of 0.02 in ln V), and the shape and atoms relaxed, in the same magnetic order, the pressure changes by +0.93 and −0.86 GPa, which is a bulk modulus of 44.9 GPa. Each 1% of volume changes a by 0.27% and c by 0.47%.", "The integral of the spin density's size, which is 0.12 μB per atom, changes by +0.31% when squeezed and by −0.37% when stretched, so d ln m/d ln V is −0.17. The net moment changes by +0.003 and −0.003 μB per formula unit.", "The remaining notes are on the crystal's structure and ground state.", "The magnetic order is undecided, since a rougher run with opposed spins, which are slight within the atomic spheres, ended near or below parallel spins and wasn't followed up. DFT often gives a metal weak moments that the real one lacks, so this one's may not be real."]}, "run_times": {"this_property": ["r²SCAN relaxation in a fixed cell, 5 runs (16 atoms, 245 k-points, spin-polarised): from 10 s (1 step) to 35 s (3 steps) on 16 vCPUs, summing to 1.7 min."]}}